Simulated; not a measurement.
{"formula": "YMg2Cu3", "space_group": "P6_3/mmc", "property": "electric field gradients and quadrupole couplings", "method": {"name": "r²SCAN", "program": "dft", "known_error": "In our tests on 74 crystals, 83 quadrupole couplings of various elements lay typically 10% from the measured ones, and within 25% four times in five, though small ones can be far off."}, "notes": ["The gradients are for atoms at rest. Vzz is the tensor's principal value of largest size. A coupling is the size of eQVzz/h, for the isotope's tabulated quadrupole moment Q (Stone, IAEA, INDC(NDS)-0833, 2021). A site's number counts its element's sites in the structure's order."], "caution": "Some of these results are doubtful; see the notes after them.", "values": {"sites": {"Y": {"Vzz_1e21_V_per_m2": -0.75, "asymmetry": 0.0}, "Mg": {"Vzz_1e21_V_per_m2": 0.91, "asymmetry": 0.0, "isotope": "25Mg", "quadrupole_coupling_size_MHz": 4.38, "highest_NQR_line_MHz": 1.31}, "Cu1": {"Vzz_1e21_V_per_m2": 1.12, "asymmetry": 0.0, "Vzz_axis": "along c (towards a neighbouring Y)", "isotope": "63Cu", "quadrupole_coupling_size_MHz": 5.95, "highest_NQR_line_MHz": 2.98}, "Cu2": {"Vzz_1e21_V_per_m2": -2.76, "asymmetry": 0.0, "Vzz_axis": "along c (along its bonds to Cu and Mg)", "isotope": "63Cu", "quadrupole_coupling_size_MHz": 14.7, "highest_NQR_line_MHz": 7.33}}}, "structure": {"cell": {"a": 4.481, "c": 12.132}, "sites": [["Y", "2b", 0, 0, 0.25], ["Mg", "4f", "1/3", "2/3", 0.0713], ["Cu", "2a", 0, 0, 0], ["Cu", "4f", "1/3", "2/3", 0.6444]], "relaxed_in": "r²SCAN", "starting_structure": "a calculated one from the Alexandria database"}, "ground_state": {"method": "r²SCAN", "program": "dft", "energy_above_hull_meV_per_atom": 64, "magnetic_order": "none"}, "notes_on_the_results": {"notes": ["By Löwdin's projections, Cu1's d orbitals hold 9.82 electrons, and dxy + dx²−y² − (dxz + dyz)/2 − dz² is +0.03, with z along the axis of Vzz; Cu2's d orbitals hold 9.79 electrons, and dxy + dx²−y² − (dxz + dyz)/2 − dz² is −0.01, with z along the axis of Vzz. These counts move charge from anions to cations, so they compare only between sites with like neighbours, and to about 0.03 electron. A positive imbalance makes Vzz more positive, but uneven p orbitals, which aren't counted, often outweigh it.", "At Y and Mg, a coarser mesh of k-points may change the gradient by up to a quarter, or by 0.04 × 10²¹ V/m² where it is small."]}, "run_times": {"this_property": ["r²SCAN single point with electric field gradients (12 atoms, 1,176 k-points): 9 s on 16 vCPUs (Intel Xeon).", "r²SCAN single point with electric field gradients (12 atoms, 484 k-points): 30 s on 4 vCPUs (Intel Xeon).", "r²SCAN single point (12 atoms, 484 k-points): 47 s on 4 vCPUs (Intel Xeon).", "Together these used 7.5 vCPU-minutes."]}}